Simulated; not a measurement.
{"formula": "Y2SiO5", "space_group": "P2_1/c", "property": "a calculation that gave no result", "of": {"calculation": "the study of a defect in HSE06", "settings": {"put": "Er", "on": "Y"}}, "method": {"name": "the study of a defect in HSE06, for the crystal as relaxed in r²SCAN", "program": "VASP 6.6.1"}, "notes": ["The remaining notes are on the crystal's structure and ground state.", "The gap in r²SCAN is typically 20 to 30% too narrow, by our tests."], "caution": "The crystal's structure or ground state is in some doubt; see the notes after the results.", "structure": {"cell": {"a": 9.051, "b": 6.872, "c": 6.689, "beta": 106.13}, "sites": [["Y", "4e", 0.0268, 0.1253, 0.2325], ["Y", "4e", 0.3763, 0.1394, 0.0621], ["Si", "4e", 0.2995, 0.5884, 0.0277], ["O", "4e", 0.1153, 0.6352, 0.9922], ["O", "4e", 0.1139, 0.119, 0.94], ["O", "4e", 0.292, 0.0713, 0.3404], ["O", "4e", 0.3747, 0.0487, 0.728], ["O", "4e", 0.3961, 0.7188, 0.5216]], "relaxed_in": "r²SCAN", "starting_structure": "a calculated one from the Open Quantum Materials Database"}, "ground_state": {"method": "r²SCAN", "program": "our DFT code", "energy_above_hull_meV_per_atom": 12, "magnetic_order": "none"}, "notes_on_the_results": {"notes": ["Not enough of the hybrid's runs finished soundly to give an energy.", "The remaining notes are on the crystal's structure and ground state.", "The crystal lies 12 meV per atom above another structure of this formula, a measured one (COD 1542007) in space group C2/c."]}, "run_times": {"this_calculation": ["Our DFT code, r²SCAN single point (32 atoms, 24 k-points): 12 s on 4 vCPUs (AMD EPYC).", "Our DFT code, HSE06 single point with band energies (32 atoms, 18 k-points, bands at 2 k-points): 91 s on 16 vCPUs (AMD EPYC).", "Our DFT code, r²SCAN single point with band energies (32 atoms, 54 k-points, bands at 4 k-points): 13 s on 16 vCPUs (AMD EPYC).", "Our DFT code, r²SCAN DFPT Γ-point phonons, permittivity and Born charges with their ground state (32 atoms, 24 k-points, further k-points of its own for the field's response): 72 s on 16 vCPUs (AMD EPYC).", "pydefect, finite-size charge corrections, 26 runs: 2 to 4 s each on 4 vCPUs (AMD EPYC), summing to 76 s."]}}